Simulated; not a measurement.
{"formula": "ZnSO4", "space_group": "F-43m", "property": "spin–orbit splittings at the band edges", "method": {"name": "r²SCAN with spin–orbit coupling", "program": "dft", "known_error": "In our tests on 11 semiconductors with no atom heavier than tellurium, r²SCAN's split-off energies were typically 5% under the measured ones (in Carrier and Wei, arXiv:cond-mat/0403409), while its gaps are usually too narrow, and its spin splittings have had only one test against measurement (Sakano et al., arXiv:1205.3005)."}, "notes": ["The bands, and so the gap, were made self-consistent with spin–orbit coupling, with no atom moved.", "The remaining notes are on the crystal's structure and ground state.", "A real form can lie above another if it is made at high pressure or temperature. DFT can also misrank two forms, as r²SCAN puts rutile above anatase, and hcp Co above bcc.", "The gap in r²SCAN is typically 20 to 30% too narrow, by our tests."], "values": {"r²SCAN_gap_without_the_coupling_eV": 5.27, "r²SCAN_gap_with_the_coupling_eV": 5.26, "valence_top_at": "Γ", "conduction_bottom_at": "Γ", "valence_spin_splitting_meV": 0, "conduction_spin_splitting_meV": 0, "conduction_spin_splitting_coefficient_α_eV_Å": "under 0.05"}, "structure": {"cell": {"a": 7.789}, "sites": [["Zn", "4a", 0, 0, 0], ["S", "4c", 0.25, 0.25, 0.25], ["O", "16e", 0.1414, 0.1414, 0.1414]], "relaxed_in": "r²SCAN", "starting_structure": "a calculated one from the Materials Project"}, "ground_state": {"method": "r²SCAN", "program": "dft", "energy_above_hull_meV_per_atom": 97, "magnetic_order": "none"}, "notes_on_the_results": {"notes": ["Without the coupling, the valence edge at L has three levels within 116 meV. With it, the second pair of levels there lies 104 meV lower than the first, and the third 127 meV lower. The closest fit to one threefold level has a split-off energy of 30 meV. That doesn't count as a value, since unrelated levels can fit so small an energy by chance.", "Without the coupling, the conduction edge isn't a threefold level that lies clear of the other bands, so it gets no split-off energy.", "Spins at the valence edge: the band's two branches lie within 1 meV of each other. At Γ the level is fourfold, or nearly, so no one linear coefficient describes it.", "Spins at the conduction edge: the band's two branches lie within 1 meV of each other. Near Γ they have no splitting that is linear in k, or one with a coefficient under 0.05 eV Å.", "The remaining notes are on the crystal's structure and ground state.", "The crystal lies 97 meV per atom above another structure of this formula, one built by analogy with a form of MgSO₄, in space group Cmcm."]}, "run_times": {"this_property": ["r²SCAN+SOC single point with band energies (6 atoms, 4×4×4 k-mesh, with a search for the band edges over many further k-points): 8 s on 16 vCPUs (AMD EPYC)."]}}